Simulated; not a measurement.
{"material": "Tl(0001) on V₂C(111) (ζ-Fe₂N structure)", "family": "metal films on conducting carbides and nitrides", "design": {"metal": "Tl(0001)", "substrate": "V2C(111)"}, "interface": "Tl(0001) on V₂C(111) (ζ-Fe₂N structure)", "metal_structure": "hcp", "model": "A clean film on a clean face, at 0 K. It is strained to a common cell with at least six of its atoms to a layer, and never to a smaller one or a multiple of that, even where the two lattices match, so it usually meets the face at many different sites. The work of adhesion is the work to part them, or twice the metal's surface energy if that is less. The contact angle follows from it by the Young–Dupré equation.", "method": "r²SCAN+rVV10 with PAW at 450 eV, in the DFT code. The learned potential PET-MAD searched for the face's reconstruction and the film's placing, and DFT relaxed the lowest that it found, with the ceramic's lower half held and the film's outer layers rigid. There is no dipole correction. Each material's crystal and surface energy, and an insulator's band edges, were calculated once beforehand, and aren't among this design's timed runs.", "check_against_measurements": {"summary": "The work of adhesion was compared with published wetting, mostly read at second hand (Samsonov 1980, Xiao 1996, Nicholas 1998, Frage 2002, and others). Nearly all is of liquid drops, whose works were divided by 0.78, the median ratio of the liquids' measured tensions to the calculated surface energies. Only six pairs on these crystals were scored, too few for a verdict. Changes between Ag, Cu, Co and Ni on TiN were 0.89 J/m² off, against 1.68 for predicting none. The one change of substrate was 2.7 J/m² off, against a single doubtful angle for Co on ZrN, so the least change is supported only for a change of metal. On TiN and TiC, Ag, Cu, Co and Sn came out 0.5 to 1.2 J/m² too high. Pairs that reacted in the laboratory or were disputed were left out, though some are allowed here, such as Co on TiC. The angle was not scored, and the height is unchecked. Those six are all on the rock salt structure. Two that were found later, Cu on Mo₂C and Ag on Ti₂SnC, were missed by 0.1 and 0.2 J/m². The second was calculated to wet fully, so its value is just twice silver's surface energy. The other structures are unchecked, as are films of Sb, Bi and compounds.", "properties": {"work of adhesion": {"bar": "missed, with an error in a change of 1.30 J/m² where at most 0.45 was allowed, on 4 independent changes where 8 were needed", "least_change_taken_as_resolved": "1.5 J/m²"}}}, "caution": "Some of these results are doubtful; see the notes after them.", "work_of_adhesion_J_per_m2": 0.94, "work_to_part_J_per_m2": 1.84, "work_to_part_before_sides_relax_J_per_m2": 2.11, "work_to_part_by_PET_MAD_J_per_m2": 1.45, "given_back_as_sides_relax_J_per_m2": {"film": 0.18, "ceramic": 0.08}, "contact_angle_degrees": 0, "metal_surface_energy_J_per_m2": 0.47, "ceramic_surface_energy_mean_of_both_faces_J_per_m2": 3.33, "first_layer_above_highest_ceramic_atom_angstrom": 1.61, "first_layer_to_nearest_ceramic_atom": {"Tl–V": {"least_angstrom": 2.74, "mean_angstrom": 2.87, "film_atoms": 12, "film_atoms_near_the_least": 12, "near_means_within_angstrom": 0.35}, "Tl–C": {"least_angstrom": 2.81, "mean_angstrom": 3.14, "film_atoms": 12, "film_atoms_near_the_least": 7, "near_means_within_angstrom": 0.35}}, "in_the_top_angstrom_of_a_cell_of_the_bare_face": "3 V and 2 C", "area_angstrom2": 133.8, "film_principal_strains": [0.0622, -0.0043], "angle_as_laid_between_film_shortest_in_plane_bond_and_face_shortest_repeat_degrees": 8.7, "k_mesh": [4, 2, 1], "crystals": ["V₂C is indexed in Pbcn, with a = 4.503 Å, b = 5.727 Å, c = 4.994 Å, as DFT relaxed it. It started from the Crystallography Open Database's entry 1533881, which PET-MAD relaxed first."], "structure_relaxed_by_PET_MAD": {"cell_angstrom": [[-3.016, 6.632, 0.0], [-17.158, -6.632, 0.0], [0.0, 0.0, 29.136]], "elements": ["V", "V", "V", "V", "V", "V", "V", "V", "V", "C", "C", "C", "C", "C", "C", "V", "V", "V", "V", "V", "V", "C", "C", "C", "C", "C", "C", "V", "V", "V", "V", "V", "V", "V", "V", "V", "V", "V", "V", "V", "V", "V", "V", "V", "V", "C", "C", "C", "C", "C", "C", "V", "V", "V", "V", "V", "V", "C", "C", "C", "C", "C", "C", "V", "V", "V", "V", "V", "V", "V", "V", "V", "V", "V", "V", "V", "V", "V", "V", "V", "V", "C", "C", "C", "C", "C", "C", "V", "V", "V", "V", "V", "V", "C", "C", "C", "C", "C", "C", "V", "V", "V", "V", "V", "V", "V", "V", "V", "Tl", "Tl", "Tl", "Tl", "Tl", "Tl", "Tl", "Tl", "Tl", "Tl", "Tl", "Tl", "Tl", "Tl", "Tl", "Tl", "Tl", "Tl", "Tl", "Tl", "Tl", "Tl", "Tl", "Tl", "Tl", "Tl", "Tl", "Tl", "Tl", "Tl", "Tl", "Tl", "Tl", "Tl", "Tl", "Tl", "Tl", "Tl", "Tl", "Tl", "Tl", "Tl", "Tl", "Tl", "Tl", "Tl", "Tl", "Tl"], "positions_angstrom": [[-10.901, 0.775, 5.5], [-4.177, 0.775, 5.5], [-17.626, 0.775, 5.5], [-8.181, 0.414, 6.039], [-1.457, 0.414, 6.039], [-14.906, 0.414, 6.039], [-12.804, -1.429, 6.28], [-6.08, -1.429, 6.28], [-2.371, 5.203, 6.28], [-8.032, -1.559, 6.149], [-4.323, 5.074, 6.149], [-14.756, -1.559, 6.149], [-9.519, 1.931, 6.113], [-2.794, 1.931, 6.113], [-13.228, -4.701, 6.113], [-9.956, -1.666, 6.545], [-6.247, 4.966, 6.545], [-16.68, -1.666, 6.545], [-10.938, 3.2, 6.836], [-4.214, 3.2, 6.836], [-14.647, -3.432, 6.836], [-9.908, -3.612, 6.844], [-6.199, 3.021, 6.844], [-16.632, -3.612, 6.844], [-11.374, -0.273, 6.992], [-4.649, -0.273, 6.992], [-18.098, -0.273, 6.992], [-8.149, 2.971, 7.198], [-1.425, 2.971, 7.198], [-11.858, -3.661, 7.198], [-12.818, 1.109, 7.429], [-6.093, 1.109, 7.429], [-16.526, -5.524, 7.429], [-9.98, 0.838, 7.928], [-3.256, 0.838, 7.928], [-16.705, 0.838, 7.928], [-7.927, -0.921, 8.219], [-4.218, 5.711, 8.219], [-14.652, -0.921, 8.219], [-11.799, -1.198, 8.692], [-5.074, -1.198, 8.692], [-18.523, -1.198, 8.692], [-9.722, -3.101, 8.929], [-6.013, 3.531, 8.929], [-16.447, -3.101, 8.929], [-11.707, -3.174, 9.151], [-7.998, 3.458, 9.151], [-18.432, -3.174, 9.151], [-13.215, 0.142, 9.151], [-6.491, 0.142, 9.151], [-16.924, -6.49, 9.151], [-9.983, 3.301, 9.323], [-3.259, 3.301, 9.323], [-13.692, -3.331, 9.323], [-7.878, 1.537, 9.705], [-1.154, 1.536, 9.705], [-14.602, 1.536, 9.703], [-8.342, -1.955, 9.88], [-4.633, 4.676, 9.885], [-15.065, -1.956, 9.881], [-9.856, 1.36, 9.88], [-3.133, 1.36, 9.881], [-16.58, 1.36, 9.88], [-11.831, 1.27, 10.119], [-5.108, 1.271, 10.121], [-15.54, -5.362, 10.12], [-9.745, -0.608, 10.375], [-3.018, -0.607, 10.38], [-16.468, -0.609, 10.376], [-6.923, -0.87, 10.819], [-3.211, 5.76, 10.823], [-13.644, -0.871, 10.82], [-11.619, -2.616, 11.094], [-7.911, 4.017, 11.095], [-18.344, -2.616, 11.094], [-8.76, -2.903, 11.59], [-5.051, 3.732, 11.601], [-15.48, -2.903, 11.593], [-9.739, 1.852, 11.835], [-3.016, 1.855, 11.837], [-13.447, -4.78, 11.836], [-10.215, -1.543, 12.061], [-6.508, 5.09, 12.068], [-16.938, -1.544, 12.062], [-11.706, 1.804, 12.144], [-4.984, 1.805, 12.146], [-15.415, -4.83, 12.144], [-13.677, 1.61, 12.248], [-6.957, 1.618, 12.253], [-17.386, -5.02, 12.247], [-11.624, -0.144, 12.559], [-4.906, -0.142, 12.552], [-18.35, -0.146, 12.556], [-8.405, 2.952, 12.829], [-1.671, 2.946, 12.83], [-12.104, -3.688, 12.827], [-6.861, -0.27, 12.86], [-3.148, 6.362, 12.874], [-13.578, -0.272, 12.866], [-8.803, -0.402, 12.912], [-2.08, -0.398, 12.917], [-15.52, -0.405, 12.911], [-6.752, -2.255, 13.123], [-3.03, 4.382, 13.136], [-13.459, -2.254, 13.134], [-10.668, -2.639, 13.592], [-6.988, 4.016, 13.612], [-17.396, -2.634, 13.597], [-4.829, 4.603, 15.464], [-6.266, 8.181, 14.957], [-8.348, 5.479, 15.562], [-9.981, 1.459, 14.974], [-9.701, 8.315, 15.326], [-11.529, 4.544, 15.444], [-13.379, 1.607, 15.333], [-16.671, 1.449, 14.95], [-14.994, 5.37, 15.6], [-18.211, 4.54, 15.434], [-2.888, 8.222, 15.311], [-4.551, 11.948, 15.642], [-3.233, 4.83, 18.263], [-4.743, 8.122, 18.024], [-6.694, 5.395, 18.21], [-8.931, 2.794, 17.893], [-8.19, 8.707, 18.126], [-10.485, 6.134, 18.08], [-12.528, 3.187, 18.19], [-14.581, 0.118, 18.002], [-13.942, 6.623, 18.23], [-16.08, 3.406, 17.953], [-18.18, 0.85, 18.106], [-19.772, 4.084, 18.165], [-5.3, 4.196, 20.878], [-6.807, 7.512, 20.878], [-8.913, 4.749, 20.878], [-11.019, 1.986, 20.878], [-10.421, 8.065, 20.878], [-12.526, 5.302, 20.878], [-14.632, 2.538, 20.878], [-16.738, -0.225, 20.878], [-16.14, 5.854, 20.878], [-18.246, 3.091, 20.878], [-3.194, 6.96, 20.878], [-4.702, 10.276, 20.878], [-3.393, 4.933, 23.636], [-4.901, 8.249, 23.636], [-7.007, 5.486, 23.636], [-9.112, 2.722, 23.636], [-8.514, 8.802, 23.636], [-10.62, 6.038, 23.636], [-12.726, 3.275, 23.636], [-14.832, 0.512, 23.636], [-14.234, 6.591, 23.636], [-16.339, 3.828, 23.636], [-18.445, 1.064, 23.636], [-19.953, 4.38, 23.636]]}, "structure_relaxed_by_DFT": {"cell_angstrom": [[-3.016, 6.632, 0.0], [-17.158, -6.632, 0.0], [0.0, 0.0, 29.136]], "elements": ["V", "V", "V", "V", "V", "V", "V", "V", "V", "C", "C", "C", "C", "C", "C", "V", "V", "V", "V", "V", "V", "C", "C", "C", "C", "C", "C", "V", "V", "V", "V", "V", "V", "V", "V", "V", "V", "V", "V", "V", "V", "V", "V", "V", "V", "C", "C", "C", "C", "C", "C", "V", "V", "V", "V", "V", "V", "C", "C", "C", "C", "C", "C", "V", "V", "V", "V", "V", "V", "V", "V", "V", "V", "V", "V", "V", "V", "V", "V", "V", "V", "C", "C", "C", "C", "C", "C", "V", "V", "V", "V", "V", "V", "C", "C", "C", "C", "C", "C", "V", "V", "V", "V", "V", "V", "V", "V", "V", "Tl", "Tl", "Tl", "Tl", "Tl", "Tl", "Tl", "Tl", "Tl", "Tl", "Tl", "Tl", "Tl", "Tl", "Tl", "Tl", "Tl", "Tl", "Tl", "Tl", "Tl", "Tl", "Tl", "Tl", "Tl", "Tl", "Tl", "Tl", "Tl", "Tl", "Tl", "Tl", "Tl", "Tl", "Tl", "Tl", "Tl", "Tl", "Tl", "Tl", "Tl", "Tl", "Tl", "Tl", "Tl", "Tl", "Tl", "Tl"], "positions_angstrom": [[-10.901, 0.775, 5.5], [-4.177, 0.775, 5.5], [-17.626, 0.775, 5.5], [-8.181, 0.414, 6.039], [-1.457, 0.414, 6.039], [-14.906, 0.414, 6.039], [-12.804, -1.429, 6.28], [-6.08, -1.429, 6.28], [-2.371, 5.203, 6.28], [-8.032, -1.559, 6.149], [-4.323, 5.074, 6.149], [-14.756, -1.559, 6.149], [-9.519, 1.931, 6.113], [-2.794, 1.931, 6.113], [-13.228, -4.701, 6.113], [-9.956, -1.666, 6.545], [-6.247, 4.966, 6.545], [-16.68, -1.666, 6.545], [-10.938, 3.2, 6.836], [-4.214, 3.2, 6.836], [-14.647, -3.432, 6.836], [-9.908, -3.612, 6.844], [-6.199, 3.021, 6.844], [-16.632, -3.612, 6.844], [-11.374, -0.273, 6.992], [-4.649, -0.273, 6.992], [-18.098, -0.273, 6.992], [-8.149, 2.971, 7.198], [-1.425, 2.971, 7.198], [-11.858, -3.661, 7.198], [-12.818, 1.109, 7.429], [-6.093, 1.109, 7.429], [-16.526, -5.524, 7.429], [-9.98, 0.838, 7.928], [-3.256, 0.838, 7.928], [-16.705, 0.838, 7.928], [-7.927, -0.921, 8.219], [-4.218, 5.711, 8.219], [-14.652, -0.921, 8.219], [-11.799, -1.198, 8.692], [-5.074, -1.198, 8.692], [-18.523, -1.198, 8.692], [-9.722, -3.101, 8.929], [-6.013, 3.531, 8.929], [-16.447, -3.101, 8.929], [-11.707, -3.174, 9.151], [-7.998, 3.458, 9.151], [-18.432, -3.174, 9.151], [-13.215, 0.142, 9.151], [-6.491, 0.142, 9.151], [-16.924, -6.49, 9.151], [-9.983, 3.301, 9.323], [-3.259, 3.301, 9.323], [-13.692, -3.331, 9.323], [-7.871, 1.54, 9.692], [-1.149, 1.538, 9.688], [-14.597, 1.539, 9.689], [-8.337, -1.948, 9.875], [-4.627, 4.683, 9.879], [-15.06, -1.948, 9.876], [-9.844, 1.37, 9.877], [-3.123, 1.372, 9.878], [-16.572, 1.372, 9.876], [-11.829, 1.285, 10.079], [-5.108, 1.286, 10.084], [-15.541, -5.345, 10.079], [-9.755, -0.607, 10.357], [-3.026, -0.604, 10.36], [-16.477, -0.604, 10.353], [-6.895, -0.882, 10.801], [-3.185, 5.752, 10.806], [-13.616, -0.883, 10.802], [-11.605, -2.604, 11.082], [-7.889, 4.025, 11.084], [-18.325, -2.605, 11.082], [-8.759, -2.914, 11.567], [-5.05, 3.721, 11.578], [-15.48, -2.911, 11.57], [-9.729, 1.854, 11.82], [-3.009, 1.86, 11.821], [-13.444, -4.771, 11.818], [-10.204, -1.556, 12.072], [-6.493, 5.079, 12.075], [-16.926, -1.552, 12.065], [-11.696, 1.802, 12.128], [-4.974, 1.806, 12.138], [-15.407, -4.828, 12.126], [-13.666, 1.621, 12.214], [-6.943, 1.624, 12.228], [-17.374, -5.006, 12.222], [-11.609, -0.135, 12.525], [-4.885, -0.134, 12.505], [-18.335, -0.135, 12.512], [-8.4, 2.954, 12.814], [-1.676, 2.955, 12.816], [-12.108, -3.678, 12.81], [-6.824, -0.248, 12.845], [-3.12, 6.39, 12.856], [-13.551, -0.246, 12.845], [-8.756, -0.465, 12.876], [-2.041, -0.451, 12.886], [-15.488, -0.456, 12.882], [-6.717, -2.23, 13.078], [-3.009, 4.411, 13.09], [-13.438, -2.222, 13.104], [-10.679, -2.674, 13.581], [-6.99, 3.989, 13.596], [-17.403, -2.659, 13.579], [-4.824, 4.644, 15.398], [-6.2, 8.245, 14.79], [-8.354, 5.576, 15.45], [-9.956, 1.493, 14.777], [-9.714, 8.322, 15.235], [-11.506, 4.549, 15.355], [-13.312, 1.566, 15.174], [-16.586, 1.578, 14.781], [-14.986, 5.426, 15.502], [-18.225, 4.656, 15.357], [-2.818, 8.315, 15.206], [-4.56, 12.127, 15.467], [-3.218, 4.802, 18.088], [-4.698, 8.034, 17.877], [-6.712, 5.304, 18.058], [-9.074, 2.828, 17.723], [-8.132, 8.625, 17.939], [-10.593, 6.198, 17.94], [-12.7, 3.289, 18.002], [-14.688, 0.314, 17.867], [-14.073, 6.715, 18.109], [-16.235, 3.603, 17.874], [-18.233, 0.927, 17.961], [-19.87, 4.154, 17.963], [-5.286, 4.173, 20.632], [-6.794, 7.489, 20.632], [-8.9, 4.726, 20.632], [-11.006, 1.962, 20.632], [-10.408, 8.042, 20.632], [-12.514, 5.278, 20.632], [-14.619, 2.515, 20.632], [-16.725, -0.248, 20.632], [-16.127, 5.831, 20.632], [-18.233, 3.068, 20.632], [-3.181, 6.936, 20.632], [-4.688, 10.253, 20.632], [-3.38, 4.91, 23.39], [-4.888, 8.226, 23.39], [-6.994, 5.463, 23.39], [-9.099, 2.699, 23.39], [-8.501, 8.779, 23.39], [-10.607, 6.015, 23.39], [-12.713, 3.252, 23.39], [-14.819, 0.488, 23.39], [-14.221, 6.568, 23.39], [-16.326, 3.805, 23.39], [-18.432, 1.041, 23.39], [-19.94, 4.357, 23.39]]}, "work_of_adhesion_is_capped": "The calculated work to part is larger than the metal's own work of cohesion, so the work of adhesion is the latter. The work to part is the interface's, and a margin of under about 0.1 J/m² doesn't settle which would break first.", "notes_on_the_results": {"known_limit": "The work to part is the strained film's, while the metal's surface energy is the unstrained one. The contact angle, the cap on the work of adhesion and any interface energy therefore mix the two, and may be biased where the strain changes the film's area by over 5%, as it does in this cell. The size of that bias wasn't calculated. ", "warnings": ["The first layer's atoms have moved sideways against one another by 1.0 Å in rms, so that layer has turned or rearranged under the rest of the film, and the results are for that structure. In PET-MAD this placing takes 1.45 J/m² to part, against a median of 1.45 for all 16."]}, "run_times": ["search of a film's placings with PET-MAD (156 atoms): 100 s on 16 vCPUs (Intel Xeon).", "r²SCAN+rVV10 relaxation of a slab, 5 runs (48 to 156 atoms): 50 to 692 s each on 16 vCPUs (AMD EPYC)."]}